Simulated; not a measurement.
{"formula": "CdRhF6", "space_group": "R-3", "property": "orbital make-up of the electronic states", "method": {"name": "r²SCAN, with Löwdin's projections of the states", "program": "our DFT code", "known_error": "In our tests on 61 crystals, our DFT code and VASP agreed within 0.05 eV on a centre and 1 point on a share nine times in ten, but another choice of orbitals often changes a share by 10 to 60% of itself, and typically moves a centre by 0.1 eV, or by 0.3 for an early metal's d and 0.7 for a metal's p."}, "notes": ["Our DFT code projects the states on free atoms' orbitals, made orthogonal by Löwdin's method, and our own script averages over energy, so counts and shares are approximate.", "A shell's centre is the mean energy of the middle 80% of its filled states, over all its element's atoms, and its marks are the means around their 10% and 90% points. Its count includes its share of the bonds, so a formally empty shell has one too.", "What a shell has below the lowest energy that is counted, as in the 2s bands of N, O and F, is left out, so its count can be short.", "In our tests against measurement (in arXiv:1505.05245 and arXiv:2007.11150), r²SCAN put the d states of Zn and Cd 1.6 to 3.2 eV too high.", "Energies are from the valence-band top, and states are counted down to −12 eV, or −17 for Cd 4d. A shell may have gaps between its marks, so its centre is a mean and needn't be a level. Weight in a distant band can pull a mark far out, and the centre too.", "The shares of the highest filled and the lowest empty state are means over any states that are degenerate with them. Those within 0.3 eV can differ, since a flatter band nearby can outweigh that state.", "The rest of the states lies in shells that aren't named, such as most elements' outer s, or in no orbital, as between the atoms. Most metals' empty p shells aren't projected on, so their neighbours' counts and shares take in part of that weight.", "The remaining notes are on the crystal's structure and ground state.", "r²SCAN can choose the wrong magnetic order, or give one to a crystal that really has none."], "caution": "The crystal's structure or ground state is in some doubt; see the notes after the results.", "values": {"filled_shells": {"Cd 4d": {"electrons_per_atom": 9.9, "centre_eV": -6.31, "lower_mark_eV": -7.3, "upper_mark_eV": -3.8}, "Rh 4d": {"electrons_per_atom": 6.6, "centre_eV": -3.26, "lower_mark_eV": -6.6, "upper_mark_eV": -0.2}, "F 2p": {"electrons_per_atom": 5.6, "centre_eV": -3.74, "lower_mark_eV": -6.2, "upper_mark_eV": -2.0}}, "shares_within_0.3_eV_of_the_valence_band_top_percent": {"Rh 4d": 62, "F 2p": 35, "Cd 4d": 1, "the rest": 2}, "shares_within_0.3_eV_of_the_conduction_band_bottom_percent": {"Rh 4d": 67, "F 2p": 31, "the rest": 2}, "shares_of_the_highest_filled_state_percent": {"Rh 4d": 59, "F 2p": 38, "Cd 4d": 2, "the rest": 1}, "shares_of_the_lowest_empty_state_percent": {"Rh 4d": 69, "F 2p": 28, "the rest": 2}, "other_spins_edge_below_the_valence_band_top_eV": 0.33, "other_spins_edge_above_the_conduction_band_bottom_eV": 2.0, "top_and_bottom_have_opposite_spins": false}, "structure": {"cell": {"a": 5.123, "c": 14.452}, "sites": [["Cd", "3a", 0, 0, 0], ["Rh", "3b", 0, 0, 0.5], ["F", "18f", 0.0091, 0.3073, 0.4222]], "relaxed_in": "r²SCAN", "starting_structure": "a calculated one from the Materials Project"}, "ground_state": {"method": "r²SCAN", "program": "our DFT code", "energy_above_hull_meV_per_atom": 0, "magnetic_order": "ferromagnetic", "kind_of_order_is_decided_in_this_method": false}, "notes_on_the_results": {"notes": ["The remaining notes are on the crystal's structure and ground state.", "The magnetic order is undecided, since the lowest states are too close to rank with confidence.", "The gap depends on the order: in r²SCAN and on the same k-points, another state, with opposed spins and no net moment, has a gap that is 0.07 eV wider.", "Without a U, the gap in r²SCAN of a compound with moments on an open d shell can be several times too narrow.", "The ground state leaves out spin–orbit coupling, which is strong on Rh, and can change or remove the moments, and with them the order and any gap."]}, "run_times": {"this_property": ["Our DFT code, r²SCAN single point with density of states (8 atoms, 7×7×7 k-mesh, 13×13×13 k-mesh for the density of states, spin-polarised): 26 s on 16 vCPUs (AMD EPYC)."]}}